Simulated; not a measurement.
{"fragment": "SiH3Br", "formula": "SiH3Br", "face": "NbSi₂(10-12)", "about": "Part of a network of reactions for the thermal atomic layer deposition of NbSi2 on itself. The slab was cut from the crystal at rev-vdW-DF2's lattice (a = 4.810, c = 6.607 Å), and is 7.6 Å thick, with its lowest 52% of atoms held and Si outermost. In rev-vdW-DF2 it had the lowest surface energy, by only 1 to 3%, of 24 endings of 6 low-index faces that aren't polar, each in its smallest cell, at chemical potentials midway between those of the film's equilibria with its two neighbouring solids. In rev-vdW-DF2's tests of this slab with Cl, CO and an adatom, a finer k-mesh than the energies' moved an energy of adsorption by up to 0.006 eV (0.5%), a wider cell (where the site was the same) by 0.01 eV (1.0%), and more held layers by 0.03 eV (2.5%), where the percentages are of those energies' mean size.", "method": "Plane-wave PAW DFT. rev-vdW-DF2 made the structures and vibrations, from starts that learned potentials proposed, and r²SCAN+rVV10, optB88-vdW and RPBE are single points on those structures. optB88-vdW is close kin to rev-vdW-DF2, so their agreement shows little, and RPBE has no dispersion, so it binds large fragments too weakly. A star marks what is adsorbed. Each fragment is alone in its cell on a clean face, where a film that grows is crowded and rough. Energies are electronic, with no zero-point energy unless they say so. The slab is Nb27Si60, with its lowest 45 atoms held, in a cell of 1.53 nm² by 25 Å, with a dipole correction. Its k-mesh is 2×2 shifted for structures and 3×3 shifted for energies, which are extrapolated from a Gaussian smearing of 0.2 eV. Each energy had a search for lower electronic states. rev-vdW-DF2's also tested for a magnet, and the other methods have spin only where it found one. Free molecules and solids were relaxed in rev-vdW-DF2 too, in cells and meshes of their own, and each method has one cutoff for them and the slab. Atoms count as bonded within 1.22 times the sum of their covalent radii plus 0.1 Å, and hollows of different stacking aren't told apart. Wavenumbers are with the slab held still, so by the reduced mass the stretch of a bond to one of its atoms is too low, by up to about half where that atom is much the lighter.", "search": "The learned potential PET-MAD relaxed 40 starts, which were made by bringing the free molecule down onto the face, and as that could put its centre on the slab, 24 more that were docked. It then tried 16 changes to the lowest. Another learned potential relaxed 96 more starts. DFT relaxed 3 of the proposed structures.", "known_errors": ["Against 9 binding energies of H, O and small molecules on Ru, Rh and Ir, derived from measurements, the mean absolute error was 0.33 eV (29% of the mean size) in rev-vdW-DF2, 0.49 (43%) in r²SCAN+rVV10, 0.33 (29%) in optB88-vdW and 0.29 (25%) in RPBE. In rev-vdW-DF2, all of them were too strong. RPBE's error is mostly that of NH₃ and two alkanes, which it binds too weakly or not at all. In rev-vdW-DF2, 7 differences between them of over 0.2 eV (0.61 on average) were 25% off, and 100% had the right sign. So rev-vdW-DF2 missed our pass mark (0.2 eV and 25%, with differences under 50% off and 85% right in sign). Trends between faces are barely tested. No measured case had a halogen, a precursor or a large ligand, or was on Mo or a compound.", "A random 75 early fragments were searched again, about three times as hard and from another seed. In rev-vdW-DF2 that found a state over 0.1 eV lower (3% of a mean formation energy) in 6 of them, by at most 0.8 eV. The larger ones among them had had about 50 to 65 starts on PET-MAD, where later ones have 112."], "first_starts_that_became_something_else_on_PET-MAD": {"SiH2* + Br* + H*": 6, "SiH3* + Br*": 2}, "adsorption_energy_eV": {"reaction": "SiH3Br(g) → SiH3Br*", "rev-vdW-DF2": -1.01, "r²SCAN+rVV10": -1.03, "optB88-vdW": -0.85, "RPBE": -0.23, "range": "0.80 eV, 103% of their mean size (0.18 eV without RPBE)", "signs": "agree"}, "formation_energy_eV": {"reaction": "SiH4(g) + HBr(g) → SiH3Br* + H2(g)", "rev-vdW-DF2": -1.74, "r²SCAN+rVV10": -1.8, "optB88-vdW": -1.61, "RPBE": -0.91, "range": "0.89 eV, 59% of their mean size (0.19 eV without RPBE)", "signs": "agree"}, "desorption": {"about": "Whole, by detailed balance with an ideal gas, assuming that every collision sticks with no barrier, on 15 sites a nm². It may react sooner. The adsorbate's atoms vibrate harmonically on a rigid slab, with imaginary modes and those under 50 cm⁻¹ raised to that, which understates the entropy of what is loosely bound.", "°C": [200, 300, 400], "rev-vdW-DF2_zero_point_change_on_adsorbing_eV": -0.02, "free_energy_of_adsorption_at_10_Pa_eV": {"rev-vdW-DF2": [0.22, 0.47, 0.72], "r²SCAN+rVV10": [0.2, 0.46, 0.71], "optB88-vdW": [0.38, 0.64, 0.89]}, "log10_rate_constant_per_s": {"rev-vdW-DF2": [6.2, 8.0, 9.2], "r²SCAN+rVV10": [6.0, 7.9, 9.1], "optB88-vdW": [7.9, 9.4, 10.5], "range": [1.9, 1.5, 1.4]}, "unbound_at_this_structure_or_too_weakly_bound_for_a_rate_in": ["RPBE"]}, "in_rev-vdW-DF2": {"bonded": "Si to 2 Nb and 1 Si; H to 1 Nb (×2)", "bonds_to_the_slab_Å": {"Si1–Nb(s)": [2.67, 2.71], "Si1–Si(s)": [2.72], "H3–Nb(s)": [1.92], "H4–Nb(s)": [1.9]}, "own_bonds_Å": {"Si1–H2": 1.49, "Si1–H3": 1.67, "Si1–H4": 1.71, "Si1–Br5": 2.32}, "bader_charge_e": -0.58, "bader_charges_e": {"Si1": 1.78, "H2": -0.64, "H3": -0.57, "H4": -0.53, "Br5": -0.62}, "work_function_eV": {"clean": 4.98, "with_it": 5.05}, "d_band_centre_of_the_bonded_atoms_when_clean_eV": 0.62, "largest_move_of_a_slab_atom_Å": 0.15, "wavenumbers_cm-1": "35 46 101 159 264 339 499 558 703 721 1030 1251 1383 1448 2118", "poses_and_their_eV_above_it_on_the_structures_mesh": [["Si to 2 Nb and 1 Si; H to 1 Nb (×2)", 0.0], ["Si to 1 Nb and 1 Si; H to 1 Nb; Br to 1 Nb and 1 Si", 0.13]], "structure_Å": "Si1 0.00 0.00 1.27; H2 -1.16 -0.48 2.08; H3 1.01 -1.33 1.26; H4 -0.56 1.54 0.79; Br5 1.29 0.98 2.92; Nb(s) -0.23 1.28 -1.06; Nb(s) 1.13 -1.56 -0.64; Si(s) 2.24 0.86 -0.02"}, "run_times": ["a search for a fragment's poses with the learned potential PET-MAD (92 atoms): 276 s on 16 vCPUs (AMD EPYC).", "relaxations with a learned potential, and not DFT (92 atoms): 11 s on one shared H100.", "rev-vdW-DF2 relaxation of a slab, 4 runs (87 to 92 atoms): 33 to 130 s each on 16 vCPUs (AMD EPYC).", "rev-vdW-DF2 single point on a slab, with a search for lower electronic states, 3 runs (87 to 92 atoms): 16 to 175 s each on 16 vCPUs (AMD EPYC).", "r²SCAN+rVV10 single point on a slab, with a search for lower electronic states, 2 runs (87 to 92 atoms): 89 to 100 s each on 16 vCPUs (AMD EPYC).", "optB88-vdW single point on a slab, with a search for lower electronic states, 2 runs (87 to 92 atoms): 48 to 78 s each on 16 vCPUs (AMD EPYC, Intel Xeon).", "RPBE single point on a slab, with a search for lower electronic states, 2 runs (87 to 92 atoms): 24 to 36 s each on 16 vCPUs (AMD EPYC).", "rev-vdW-DF2 force constants of an adsorbate by finite differences in the DFT code (92 atoms): 376 s on 16 vCPUs (AMD EPYC)."]}